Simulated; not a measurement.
{"formula": "Ba2HgF8", "space_group": "Immm", "property": "relaxed structure and formation energy", "method": {"name": "r²SCAN", "program": "dft", "known_error": "On oxides and halides in our tests, it missed measured formation enthalpies by 0.07 eV per atom and volumes by 1% on average. Its competing phases and elements may have used any of our builds. Put on one zero, their energies agreed within 0.13 meV per atom in nine of ten, but about one magnetic run in fifty ended in another state."}, "notes": ["A learned potential took the relaxation's first steps, and DFT finished it. No distortion of lower symmetry was looked for, except any that an order of spins or orbitals brings, so the crystal may be unstable against one.", "The values with spin–orbit coupling rest on a further run, with no atom moved and the spins started along c. All the others leave it out.", "The hull is built from a list of measured and predicted phases of these elements, in the same method. Most of those were relaxed by a learned potential and then loosely by DFT, which in a few left the potential's cell as it was.", "The states at the Fermi level are averaged over about 0.1 eV.", "A label such as F1 counts that element's sites, in the structure's order.", "The formation energy is relative to bcc Ba, solid Hg and F₂ molecules.", "Our list of phases has no other structure of this formula, so none was compared.", "Without a U, r²SCAN can turn an insulating oxide or halide with moments into a metal.", "r²SCAN can give a metal moments that are too large, or that the real one lacks, and can choose the wrong order."], "caution": "Some of these results are doubtful; see the notes after them.", "values": {"formation_energy_eV_per_atom": -2.767, "energy_above_hull_meV_per_atom": 7, "cohesive_energy_eV_per_atom": 3.82, "band_gap_eV": 0.0, "states_at_fermi_level_per_eV_per_atom": 0.56, "unenhanced_sommerfeld_coefficient_mJ_per_K2_per_mol_of_atoms": 1.32, "density_g_per_cm3": 6.22, "volume_Å3_per_atom": 15.23, "magnetic_order": "ferrimagnetic", "kind_of_order_is_decided_in_this_method": false, "net_moment_μB_per_formula_unit": 0.0, "formation_energy_with_spin_orbit_eV_per_atom": -2.777, "band_gap_with_spin_orbit_eV": 0.0, "dimensions_of_bonding": 3, "is_polar": false, "nearest_neighbours_Å": {"Hg–F": 2.0, "F–F": 2.56, "Ba–F": 2.64}, "neighbours": {"Ba": "12 F (10 at 2.64 to 2.81 and 2 at 3.20 Å) [distorted BaF₁₂ anticuboctahedron]", "Hg": "8 F (4 at 2.00 and 4 at 2.67 Å) [HgF₄ square, angles 82 to 98°]", "F1": "1 F at 2.62 Å, 2 Ba at 2.64 Å and 2 Hg at 2.67 Å", "F2": "2 F at 2.56 Å and 4 Ba (2 at 2.72 and 2 at 2.80 Å)", "F3": "1 Hg at 2.00 Å and 3 Ba (2 at 2.81 and 1 at 3.20 Å)"}, "lowest_mixture_of_other_formulas": [{"formula": "BaHgF6", "space_group": "R-3m", "share_of_atoms": 0.727, "formation_energy_eV_per_atom": -2.245, "structure_is_from": "Alexandria"}, {"formula": "BaF2", "space_group": "Fm-3m", "share_of_atoms": 0.273, "formation_energy_eV_per_atom": -4.183, "structure_is_from": "the Materials Project"}], "energy_above_that_mixture_meV_per_atom": 7}, "structure": {"cell": {"a": 4.66, "b": 5.389, "c": 13.343}, "sites": [["Ba", "4i", 0, 0, 0.3318], ["Hg", "2a", 0, 0, 0], ["F", "4h", 0, 0.257, 0.5], ["F", "4j", 0.5, 0, 0.2259], ["F", "8l", 0, 0.2424, 0.1132]], "relaxed_in": "r²SCAN", "before_relaxation": {"source": "a calculated one from the Alexandria database", "space_group": "Immm", "cell": {"a": 4.75, "b": 5.453, "c": 13.737}, "sites": [["Ba", "4i", 0, 0, 0.3326], ["Hg", "2a", 0, 0, 0], ["F", "4h", 0, 0.2553, 0.5], ["F", "4j", 0.5, 0, 0.2275], ["F", "8l", 0, 0.2445, 0.1155]]}}, "notes_on_the_results": {"notes": ["Through its 12 F, Ba shares faces with 6 Ba, edges with 1 Ba and 5 Hg, and corners with 2 Ba. Through its 8 F, Hg shares edges with 10 Ba and 2 Hg.", "The relaxed crystal is itself among the listed phases, one from Alexandria.", "The magnetic order is undecided, since a rougher run with opposed spins, which are slight within the atomic spheres, ended near or below parallel spins and wasn't followed up.", "Its states at the Fermi level have no value with spin–orbit coupling, since the ground state and the further runs with it and without it don't all have the same net moment, which may or may not be the coupling's doing."]}, "run_times": {"relaxation_and_ground_state": ["The learned potential PET-MAD, first guess at the structure, which DFT may not use (11 atoms): 11 s on 4 vCPUs (Intel Xeon).", "r²SCAN single point, 11 runs: from 9 s (11 atoms, 120 k-points, light settings) to 54 s (22 atoms, 64 k-points, spin-polarised, light settings) on 4 vCPUs, summing to 5.0 min.", "r²SCAN relaxation, 2 runs (11 atoms, 240 k-points): 34 s (7 steps) and 81 s (spin-polarised, 6 steps) on 4 vCPUs (Intel Xeon 6975P-C).", "r²SCAN single point with band energies, 2 runs (11 atoms, 540 k-points, spin-polarised): 93 s (bands at 16 k-points) and 4.4 min (bands at 233 k-points) on 4 vCPUs.", "r²SCAN single point with density of states (11 atoms, 128 k-points, 1,024-point k-mesh for the density of states, spin-polarised): 40 s on 4 vCPUs (AMD EPYC).", "r²SCAN+SOC single point with density of states (11 atoms, 128 k-points, 1,024-point k-mesh for the density of states): 4.0 min on 4 vCPUs (Intel Xeon Platinum 8259CL).", "Together these used 70 vCPU-minutes."]}}